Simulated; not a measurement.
{"formula": "KSnIO6", "space_group": "P312", "property": "Bader charges", "method": {"name": "r²SCAN, with Bader's analysis of the density", "program": "our DFT code", "known_error": "In our tests on over 100 crystals, our DFT code's and VASP's mean charges of an element differed by 0.01 e in the median, and by about 0.3 e at most, in perchlorates, where our DFT code's match a calculation with all the electrons."}, "notes": ["A Bader charge is not an oxidation state: in a salt it's usually smaller, and in an alloy it also counts how the atoms share the space.", "Our own script averages the atoms' charges, and gives any maximum of the density on a bond between two like atoms of a non-metal or metalloid to those atoms.", "The values leave out spin–orbit coupling.", "The remaining notes are on the crystal's structure and ground state.", "The gap in r²SCAN is typically 20 to 30% too narrow, by our tests."], "structure": {"cell": {"a": 5.297, "c": 5.941}, "sites": [["K", "1a", 0, 0, 0], ["Sn", "1d", "1/3", "2/3", 0.5], ["I", "1f", "2/3", "1/3", 0.5], ["O", "6l", 0.3924, 0.0254, 0.6834]], "relaxed_in": "r²SCAN", "starting_structure": "a calculated one, made by putting other elements into a structure from the Materials Project or the Crystallography Open Database and relaxing it with the learned potential PET-OMat"}, "values": {"mean_charges_e": {"K": 0.9, "Sn": 2.57, "I": 3.59, "O": -1.18}, "mean_basin_volumes_Å3": {"K": 20.8, "Sn": 10.4, "I": 8.6, "O": 16.6}}, "ground_state": {"method": "r²SCAN", "program": "our DFT code", "energy_above_hull_meV_per_atom": 28, "magnetic_order": "none"}, "notes_on_the_results": {"notes": ["The basins leave out 3% of the cell, where the density is under 0.001 electrons per bohr³."]}, "run_times": {"this_property": ["Our DFT code, r²SCAN single point with Bader charges (9 atoms, 7×7×7 k-mesh): 22 s on 4 vCPUs (Intel Xeon)."]}}